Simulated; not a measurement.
{"formula": "GeSb2Te4", "space_group": "R-3m", "property": "orbital make-up of the electronic states", "method": {"name": "r²SCAN+rVV10, with Löwdin's projections of the states", "program": "our DFT code", "known_error": "In our tests on 61 crystals, our DFT code and VASP agreed within 0.05 eV on a centre and 1 point on a share nine times in ten, but another choice of orbitals often changes a share by 10 to 60% of itself, and typically moves a centre by 0.1 eV, or by 0.3 for an early metal's d and 0.7 for a metal's p."}, "notes": ["Our DFT code projects the states on free atoms' orbitals, made orthogonal by Löwdin's method, and our own script averages over energy, so counts and shares are approximate.", "A shell's centre is the mean energy of the middle 80% of its filled states, over all its element's atoms, and its marks are the means around their 10% and 90% points. Its count includes its share of the bonds, so a formally empty shell has one too.", "Energies are from the valence-band top, and states are counted down to −17 eV. A shell may have gaps between its marks, so its centre is a mean and needn't be a level. Weight in a distant band can pull a mark far out, and the centre too.", "The shares of the highest filled and the lowest empty state are means over any states that are degenerate with them. Those within 0.3 eV can differ, since a flatter band nearby can outweigh that state.", "The rest of the states lies in shells that aren't named, such as most elements' outer s, or in no orbital, as between the atoms.", "These states are calculated without spin–orbit coupling, which would split Sb 5p and Te 5p, and could mix or swap the make-up of the band edges.", "The remaining notes are on the crystal's structure and ground state.", "Without spin–orbit coupling, a narrow gap in r²SCAN+rVV10 of a compound of Sb, Te, Hg or Tl can be too wide as well as too narrow.", "With spin–orbit coupling a gap in r²SCAN+rVV10 is usually too narrow, so it needn't be nearer the real one than the gap without."], "values": {"filled_shells": {"Ge 4s": {"electrons_per_atom": 1.9, "centre_eV": -7.57, "lower_mark_eV": -11.3, "upper_mark_eV": -1.3}, "Ge 4p": {"electrons_per_atom": 2.2, "centre_eV": null, "lower_mark_eV": null, "upper_mark_eV": -1.8}, "Sb 5s": {"electrons_per_atom": 1.9, "centre_eV": -9.24, "lower_mark_eV": -12.7, "upper_mark_eV": -2.3}, "Sb 5p": {"electrons_per_atom": 2.8, "centre_eV": null, "lower_mark_eV": null, "upper_mark_eV": -2.1}, "Te 5s": {"electrons_per_atom": 1.8, "centre_eV": -11.46, "lower_mark_eV": -12.9, "upper_mark_eV": -7.1}, "Te 5p": {"electrons_per_atom": 4.2, "centre_eV": -2.98, "lower_mark_eV": -6.5, "upper_mark_eV": -0.9}}, "shares_within_0.3_eV_of_the_valence_band_top_percent": {"Te 5p": 68, "Sb 5s": 13, "Sb 5p": 6, "Ge 4p": 4, "Ge 4s": 4, "Te 5s": 2, "the rest": 3}, "shares_within_0.3_eV_of_the_conduction_band_bottom_percent": {"Sb 5p": 44, "Ge 4p": 24, "Te 5p": 23, "Te 5s": 4, "Sb 5s": 1, "the rest": 4}, "shares_of_the_highest_filled_state_percent": {"Te 5p": 73, "Sb 5s": 17, "Ge 4s": 5, "the rest": 5}, "shares_of_the_lowest_empty_state_percent": {"Sb 5p": 51, "Ge 4p": 26, "Te 5s": 10, "Te 5p": 9, "Sb 5s": 1, "the rest": 4}}, "structure": {"cell": {"a": 4.26, "c": 41.376}, "sites": [["Ge", "3a", 0, 0, 0], ["Sb", "6c", 0, 0, 0.4224], ["Te", "6c", 0, 0, 0.1302], ["Te", "6c", 0, 0, 0.2928]], "relaxed_in": "r²SCAN+rVV10", "starting_structure": "a calculated one from the Alexandria database"}, "ground_state": {"method": "r²SCAN+rVV10", "program": "our DFT code", "energy_above_hull_meV_per_atom": 8, "magnetic_order": "none"}, "notes_on_the_results": {"notes": ["Part of Ge 4p lies far down, among the s bands, which pull its lower mark down to −10.9 eV, and can pull its centre too, which comes out at −4.10 eV, so neither is given as a value.", "Part of Sb 5p lies far down, among the s bands, which pull its lower mark down to −9.6 eV, and can pull its centre too, which comes out at −4.18 eV, so neither is given as a value."]}, "run_times": {"this_property": ["Our DFT code, r²SCAN+rVV10 single point with density of states (7 atoms, 8×8×8 k-mesh, 15×15×15 k-mesh for the density of states): 39 s on 16 vCPUs (AMD EPYC)."]}}